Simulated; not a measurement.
{"formula": "Ni2PdTiO6", "space_group": "R3", "property": "orbital make-up of the electronic states", "method": {"name": "r²SCAN+U (U = 2.4 eV on Ni and 1.4 eV on Ti), with Löwdin's projections of the states", "program": "our DFT code", "known_error": "In our tests on eleven compounds of Cr to Ni, VASP's U, which acts on other orbitals than our DFT code's, gave the d states 1 to 9 points more of the valence edge, in one made the lowest empty state another band's, and moved the d states' centre up by up to 0.4 eV and the anion's p down by up to 0.6 in the five where those were compared, while another choice of orbitals often changes a share by 10 to 60% of itself."}, "notes": ["Our DFT code projects the states on free atoms' orbitals, made orthogonal by Löwdin's method, and our own script averages over energy, so counts and shares are approximate.", "A shell's centre is the mean energy of the middle 80% of its filled states, over all its element's atoms, and its marks are the means around their 10% and 90% points. Its count includes its share of the bonds, so a formally empty shell has one too.", "What a shell has below the lowest energy that is counted, as in the 2s bands of N, O and F, is left out, so its count can be short.", "Energies are from the valence-band top, and states are counted down to −12 eV. A shell may have gaps between its marks, so its centre is a mean and needn't be a level. Weight in a distant band can pull a mark far out, and the centre too.", "The U lowers the filled states of the shell that it acts on and raises the empty ones, so these figures depend on its size.", "The shares of the highest filled and the lowest empty state are means over any states that are degenerate with them. Those within 0.3 eV can differ, since a flatter band nearby can outweigh that state.", "The rest of the states lies in shells that aren't named, such as most elements' outer s, or in no orbital, as between the atoms. Most metals' empty p shells aren't projected on, so their neighbours' counts and shares take in part of that weight.", "The remaining notes are on the crystal's structure and ground state.", "In our tests on oxides of divalent Mn or Ni, the gap in r²SCAN with a U was mostly too narrow, by up to 1.8 eV.", "r²SCAN+U can choose the wrong magnetic order, or give one to a crystal that really has none."], "values": {"filled_shells": {"Ni 3d": {"electrons_per_atom": 8.2, "centre_eV": -2.74, "lower_mark_eV": -5.5, "upper_mark_eV": -0.9}, "Pd 4d": {"electrons_per_atom": 7.9, "centre_eV": -4.01, "lower_mark_eV": -6.4, "upper_mark_eV": -1.0}, "Ti 3d": {"electrons_per_atom": 1.9, "centre_eV": -3.97, "lower_mark_eV": -6.3, "upper_mark_eV": -1.3}, "O 2p": {"electrons_per_atom": 5.0, "centre_eV": -3.43, "lower_mark_eV": -6.1, "upper_mark_eV": -0.8}}, "shares_within_0.3_eV_of_the_valence_band_top_percent": {"O 2p": 61, "Ni 3d": 26, "Pd 4d": 9, "Ti 3d": 1, "the rest": 3}, "shares_within_0.3_eV_of_the_conduction_band_bottom_percent": {"Pd 4d": 35, "O 2p": 34, "Ti 3d": 21, "Ni 3d": 2, "the rest": 7}, "shares_of_the_highest_filled_state_percent": {"O 2p": 64, "Ni 3d": 26, "Pd 4d": 7, "Ti 3d": 1, "the rest": 2}, "shares_of_the_lowest_empty_state_percent": {"Pd 4d": 35, "O 2p": 31, "Ti 3d": 24, "Ni 3d": 3, "the rest": 7}}, "structure": {"cell": {"a": 5.054, "c": 13.764}, "sites": [["Ni", "3a", 0, 0, 0], ["Ni", "3a", 0, 0, 0.4931], ["Pd", "3a", 0, 0, 0.6936], ["Ti", "3a", 0, 0, 0.2019], ["O", "9b", 0.0315, 0.6852, 0.2658], ["O", "9b", 0.037, 0.3549, 0.7672]], "relaxed_in": "r²SCAN+U (U = 2.4 eV on Ni and 1.4 eV on Ti)", "starting_structure": "a calculated one from the Alexandria database"}, "ground_state": {"method": "r²SCAN+U", "program": "our DFT code", "energy_above_hull_meV_per_atom": 53, "magnetic_order": "ferrimagnetic"}, "repeats": [{"of": "the analysis of the shells", "report": ["Our own script projected VASP's r²SCAN+U states of our DFT code's structure on free atoms' orbitals, made orthogonal by Löwdin's method, so counts and shares are approximate.", "Filled states per atom, of the shells that this analysis covers, with their centre, and in brackets their mean energies around the 10% and the 90% mark: Ni 3d, 8.2 electrons at −2.44 eV (−5.30 to −0.72); Pd 4d, 7.9 electrons at −4.03 eV (−6.43 to −0.99); Ti 3d, 1.9 electrons at −4.02 eV (−6.28 to −1.34); O 2p, 5.0 electrons at −3.49 eV (−6.16 to −0.83).", "Energies are from the valence-band top, and states are counted down to −12 eV. A shell may have gaps between its marks, and a little weight in a distant band can pull either one far out.", "VASP's U acts on other orbitals than our DFT code's. In our tests on eleven crystals it gave the metal's d states 1 to 9 percentage points more of the valence edge, and in one the lowest empty state was another band's. It put the d states' centre up to 0.4 eV higher in the five where that was compared, and in two of those the anion's p centre 0.3 to 0.6 eV lower."]}, {"of": "the analysis of the band edges", "report": ["Our own script projected VASP's r²SCAN+U states of our DFT code's structure on free atoms' orbitals, made orthogonal by Löwdin's method, so counts and shares are approximate.", "States within 0.3 eV of the valence-band top: 57% O 2p, 31% Ni 3d, 8% Pd 4d, 1% Ti 3d and 3% in other orbitals. The highest filled state itself is 61% O 2p, 30% Ni 3d, 6% Pd 4d and 1% Ti 3d.", "States within 0.3 eV of the conduction-band bottom: 35% Pd 4d, 34% O 2p, 21% Ti 3d, 2% Ni 3d and 7% in other orbitals. The lowest empty state itself is 35% Pd 4d, 32% O 2p, 23% Ti 3d, 2% Ni 3d and 7% in other orbitals.", "The analysis covers only Ni 3d, Pd 4d, Ti 3d and O 2p, so any other shell, such as the s of Ni, Pd and Ti, counts among the other orbitals, however large its part.", "VASP's U acts on other orbitals than our DFT code's. In our tests on eleven crystals it gave the metal's d states 1 to 9 percentage points more of the valence edge, and in one the lowest empty state was another band's. It put the d states' centre up to 0.4 eV higher in the five where that was compared, and in two of those the anion's p centre 0.3 to 0.6 eV lower."]}], "notes_on_the_results": {"notes": ["The remaining notes are on the crystal's structure and ground state.", "Its opposed Ni moments are equal, as in an antiferromagnet, and it counts as ferrimagnetic only because no symmetry relates their sites."]}, "run_times": {"this_property": ["Our DFT code, r²SCAN+U single point with density of states (10 atoms, 6×6×6 k-mesh, 13×13×13 k-mesh for the density of states, spin-polarised): 61 s on 16 vCPUs (AMD EPYC)."]}}